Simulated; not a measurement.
{"formula": "Ti15NbO32", "space_group": "P-4m2", "property": "band gap", "method": {"name": "HSE06, without phonons or spin–orbit coupling", "program": "dft", "known_error": "In our tests HSE06 closed several narrow gaps, of up to 0.3 eV, and an optical one of 0.75 eV. A zero can also be false where the real crystal has a lower symmetry."}, "notes": ["No moments were allowed, so a gap that needs them would be missed.", "The calculation keeps the crystal's symmetry, so it could miss a gap that needs orbitals or charges to order, or atoms to pair."], "caution": "The crystal's structure or ground state is in some doubt; see the notes after the results.", "values": {"band_gap_eV": 0.0}, "structure": {"cell": {"a": 7.601, "c": 9.61}, "sites": [["Ti", "1a", 0, 0, 0], ["Ti", "2g", 0, 0.5, 0.001], ["Ti", "4i", 0.2478, 0.2478, 0.5], ["Ti", "4j", 0.2494, 0, 0.7508], ["Ti", "4k", 0.2459, 0.5, 0.7429], ["Nb", "1b", 0.5, 0.5, 0], ["O", "2e", 0, 0, 0.207], ["O", "2f", 0.5, 0.5, 0.2097], ["O", "2g", 0, 0.5, 0.2062], ["O", "2g", 0, 0.5, 0.791], ["O", "4j", 0.2495, 0, 0.5426], ["O", "4j", 0.2504, 0, 0.9575], ["O", "4k", 0.249, 0.5, 0.9556], ["O", "4k", 0.2488, 0.5, 0.5418], ["O", "8l", 0.2496, 0.2499, 0.2933]], "relaxed_in": "r²SCAN+U (U = 1.4 eV on Ti)", "starting_structure": "a calculated one from the Materials Project"}, "ground_state": {"method": "r²SCAN+U", "program": "dft", "energy_above_hull_meV_per_atom": 0, "band_gap_eV": 0.0, "magnetic_order": "none"}, "notes_on_the_results": {"notes": ["The remaining notes are on the crystal's structure and ground state.", "The ground state's Fermi level lies about 0.4 eV above a gap of about 2.7 eV, with 1 electron between them for every 48 atoms. A functional without exact exchange, or a high symmetry, can spread out a carrier that the real crystal traps.", "The crystal comes out as a metal with its U, which suits insulators: a U favours moments, and an order of charges or orbitals that would open a gap can be missed."]}, "run_times": {"this_property": ["HSE06 single point, 2 runs (48 atoms, 32 k-points): 49 to 51 s each on 32 vCPUs (AMD EPYC)."]}}